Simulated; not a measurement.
{"formula": "Tl2CuGeCl5", "space_group": "Cmc2_1", "property": "Bader charges", "method": {"name": "r²SCAN+rVV10, with Bader's analysis of the density", "program": "our DFT code", "known_error": "In our tests on over 100 crystals, our DFT code's and VASP's mean charges of an element differed by 0.01 e in the median, and by about 0.3 e at most, in perchlorates, where our DFT code's match a calculation with all the electrons."}, "notes": ["A Bader charge is not an oxidation state: in a salt it's usually smaller, and in an alloy it also counts how the atoms share the space.", "Our own script averages the atoms' charges, and gives any maximum of the density on a bond between two like atoms of a non-metal or metalloid to those atoms.", "The values leave out spin–orbit coupling.", "The remaining notes are on the crystal's structure and ground state.", "r²SCAN binds monovalent Cu in halides too weakly against divalent Cu and the metal, by 0.3 to 0.5 eV for each Cu atom in our tests against measurement. So it makes the real CuCl, CuBr and CuI unstable, and halides with less Cu too stable.", "r²SCAN+rVV10 puts Cu's and Ag's filled d levels too high, so such a compound's gap is typically 1 to 2 eV too narrow, and can close.", "With spin–orbit coupling a gap in r²SCAN+rVV10 is usually too narrow, so it needn't be nearer the real one than the gap without."], "caution": "The crystal's structure or ground state is in some doubt; see the notes after the results.", "structure": {"cell": {"a": 3.925, "b": 18.223, "c": 12.949}, "sites": [["Tl", "4a", 0, 0.1188, 0], ["Tl", "4a", 0, 0.1176, 0.4039], ["Cu", "4a", 0, 0.4763, 0.2122], ["Ge", "4a", 0, 0.2077, 0.7023], ["Cl", "4a", 0, 0.0306, 0.6297], ["Cl", "4a", 0, 0.2931, 0.062], ["Cl", "4a", 0, 0.29, 0.3444], ["Cl", "4a", 0, 0.3378, 0.7009], ["Cl", "4a", 0, 0.4875, 0.3833]], "relaxed_in": "r²SCAN+rVV10", "starting_structure": "a calculated one from the Alexandria database"}, "values": {"mean_charges_e": {"Tl": 0.75, "Cu": 0.62, "Ge": 1.16, "Cl": -0.66}, "mean_basin_volumes_Å3": {"Tl": 28.9, "Cu": 16.5, "Ge": 17.7, "Cl": 27.9}}, "ground_state": {"method": "r²SCAN+rVV10", "program": "our DFT code", "energy_above_hull_meV_per_atom": 44, "magnetic_order": "none"}, "notes_on_the_results": {"notes": ["The remaining notes are on the crystal's structure and ground state.", "The crystal's relaxation moved far from the starting structure."]}, "run_times": {"this_property": ["Our DFT code, r²SCAN+rVV10 single point with Bader charges (18 atoms, 80 k-points): 22 s on 16 vCPUs (Intel Xeon)."]}}